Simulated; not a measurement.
{"formula": "Sr8Sb5Te", "space_group": "I-4", "property": "relaxed structure and formation energy", "method": {"name": "r²SCAN+rVV10", "program": "dft"}, "notes": ["A learned potential took the relaxation's first steps, and DFT finished it. No distortion of lower symmetry was looked for, except any that an order of spins or orbitals brings, so the crystal may be unstable against one.", "The values with spin–orbit coupling rest on a further run, with no atom moved. All the others leave it out.", "The hull is built from a list of measured and predicted phases of these elements, in the same method. Most of those were relaxed by a learned potential and then loosely by DFT, which in a few left the potential's cell as it was.", "The states at the Fermi level are averaged over about 0.1 eV.", "A label such as Sr1 counts that element's sites, in the structure's order.", "The formation energy is relative to fcc Sr (ferromagnetic in r²SCAN+rVV10, unlike the real metal; the moments lower that metal by about 8 meV per Sr atom), rhombohedral Sb and trigonal Te.", "Our list of phases has no other structure of this formula, so none was compared."], "values": {"formation_energy_eV_per_atom": -1.372, "energy_above_hull_meV_per_atom": 0, "cohesive_energy_eV_per_atom": 3.66, "band_gap_eV": 0.0, "states_at_fermi_level_per_eV_per_atom": 0.53, "unenhanced_sommerfeld_coefficient_mJ_per_K2_per_mol_of_atoms": 1.24, "density_g_per_cm3": 4.86, "volume_Å3_per_atom": 35.11, "magnetic_order": "none", "formation_energy_with_spin_orbit_eV_per_atom": -1.378, "band_gap_with_spin_orbit_eV": 0.0, "dimensions_of_bonding": 3, "is_polar": false, "nearest_neighbours_Å": {"Sr–Sb": 3.31, "Sr–Te": 3.35}, "neighbours": {"Sr1": "5 Sb at 3.32 to 3.57 Å, 1 Te at 3.35 Å and 3 Sr (1 at 3.77, 1 at 3.79 and 1 at 3.85 Å)", "Sr2": "5 Sb at 3.31 to 3.57 Å, 1 Te at 3.61 Å and 3 Sr (1 at 3.79 and 2 at 3.85 Å)", "Sb1": "8 Sr (4 at 3.32 and 4 at 3.54 Å)", "Sb2": "8 Sr at 3.31 to 3.57 Å", "Te": "8 Sr (4 at 3.35 and 4 at 3.61 Å)"}, "lowest_mixture_of_other_formulas": [{"formula": "Sr4Sb3", "space_group": "Pbam", "share_of_atoms": 0.5, "formation_energy_eV_per_atom": -1.261, "structure_is_from": "OQMD"}, {"formula": "Sr3Sb2", "space_group": "Pnma", "share_of_atoms": 0.357, "formation_energy_eV_per_atom": -1.257, "structure_is_by_analogy": true}, {"formula": "SrTe", "space_group": "Fm-3m", "share_of_atoms": 0.143, "formation_energy_eV_per_atom": -2.04, "structure_is_from": "the Materials Project"}], "energy_above_that_mixture_meV_per_atom": -1}, "structure": {"cell": {"a": 9.94, "c": 9.949}, "sites": [["Sr", "8g", 0.0721, 0.1752, 0.3019], ["Sr", "8g", 0.0741, 0.3212, 0.9431], ["Sb", "2a", 0, 0, 0], ["Sb", "8g", 0.1273, 0.2506, 0.6223], ["Te", "2c", 0, 0.5, 0.25]], "relaxed_in": "r²SCAN+rVV10", "before_relaxation": {"source": "a calculated one from the Alexandria database", "space_group": "I-4", "cell": {"a": 10.021, "c": 10.036}, "sites": [["Sr", "8g", 0.0711, 0.1761, 0.3025], ["Sr", "8g", 0.0735, 0.3204, 0.942], ["Sb", "2a", 0, 0, 0], ["Sb", "8g", 0.1274, 0.2507, 0.6222], ["Te", "2c", 0, 0.5, 0.25]]}}, "notes_on_the_results": {"notes": ["The relaxed crystal is itself among the listed phases, one from Alexandria.", "No moments survive from a start with parallel spins.", "Its Fermi level lies about 0.4 eV below a gap of about 1.6 eV, with 1 hole between them for every 14 atoms."], "on_the_method": {"known_error": "On compounds with a large volume per atom in our tests, it missed measured formation enthalpies by 0.06 eV per atom and volumes by 1.7% on average. Its competing phases and elements may have used any of our builds. Put on one zero, their energies agreed within 0.13 meV per atom in nine of ten, but about one magnetic run in fifty ended in another state."}}, "run_times": {"relaxation_and_ground_state": ["The learned potential PET-MAD, first guess at the structure, which DFT may not use (14 atoms): 19 s on 4 vCPUs (AMD EPYC).", "r²SCAN+rVV10 single point, 2 runs (14 atoms): 16 s (4×4×4 k-mesh, light settings) and 29 s (3×3×3 k-mesh, spin-polarised) on 4 vCPUs (AMD EPYC).", "r²SCAN+rVV10 single point (14 atoms, 4×4×4 k-mesh, spin-polarised, light settings): 10 s on 16 vCPUs (AMD EPYC).", "r²SCAN+rVV10 relaxation, 2 runs (14 atoms): 18 s (72 k-points, 5 steps) and 18 s (192 k-points, 2 steps) on 16 vCPUs (AMD EPYC).", "r²SCAN+rVV10 single point with band energies (14 atoms, 96 k-points, bands at 89 k-points): 31 s on 16 vCPUs (AMD EPYC).", "r²SCAN+rVV10 single point with density of states (14 atoms, 32 k-points, 256-point k-mesh for the density of states): 13 s on 16 vCPUs (AMD EPYC).", "r²SCAN+rVV10+SOC single point with density of states (14 atoms, 32 k-points, 256-point k-mesh for the density of states): 48 s on 16 vCPUs (AMD EPYC).", "Together these used 41 vCPU-minutes."]}}